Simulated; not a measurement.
{"formula": "CsSnIO6", "space_group": "P312", "property": "band gap", "method": {"name": "HSE06, without phonons or spin–orbit coupling, but for the values that name the coupling", "program": "dft", "known_error": "In our tests on crystals other than halides to which it gave 4 to 6 eV, HSE06 missed 14 measured band gaps by 0.4 eV on average, nearly always too narrow, and 28 edges of absorption by as much, either way."}, "notes": ["HSE06's band edges were sought on its k-mesh, at points where the ground state's bands lie at or near their edges, and where its own levels pointed to a narrower gap. So a place that symmetry doesn't fix is usually taken from those bands, and is only rough.", "The change that spin–orbit coupling makes to the gap is from HSE06 made self-consistent with it.", "Coordinates of k are in the reciprocal axes of the conventional cell."], "values": {"band_gap_eV": 4.17, "gap_type": "indirect", "valence_top_at": "near k = (0.34, 0.31, 0.39)", "conduction_bottom_at": "Γ", "least_direct_gap_eV": 4.31, "least_direct_gap_at": "Γ", "band_gap_with_spin_orbit_eV": 4.17, "least_direct_gap_with_spin_orbit_eV": 4.3}, "structure": {"cell": {"a": 5.313, "c": 6.794}, "sites": [["Cs", "1a", 0, 0, 0], ["Sn", "1d", "1/3", "2/3", 0.5], ["I", "1f", "2/3", "1/3", 0.5], ["O", "6l", 0.3956, 0.0254, 0.6613]], "relaxed_in": "r²SCAN", "starting_structure": "a calculated one, made by putting other elements into a structure from the Materials Project or the Crystallography Open Database and relaxing it with the learned potential PET-OMat"}, "ground_state": {"method": "r²SCAN", "program": "dft", "energy_above_hull_meV_per_atom": 45, "band_gap_eV": 3.08, "band_gap_with_spin_orbit_eV": 3.08, "magnetic_order": "none"}, "run_times": {"this_property": ["HSE06 single point with band energies, 2 runs (9 atoms): 9 s (24 k-points, bands at 1 k-point) and 54 s (48 k-points, bands at 3 k-points) on 16 vCPUs (Intel Xeon).", "HSE06+SOC single point with band energies (9 atoms, 24 k-points, bands at 1 k-point): 2.0 min on 16 vCPUs (Intel Xeon).", "Together these used 49 vCPU-minutes."]}}